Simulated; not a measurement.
{"formula": "Ag2Au9Zn", "space_group": "P4/mmm", "property": "relaxed structure and formation energy", "method": {"name": "r²SCAN", "program": "dft", "known_error": "On alloys and other crystals with few anions or none in our tests, it missed measured formation enthalpies by 0.05 eV per atom and volumes by 1.5% on average. Its competing phases and elements may have used any of our builds. Put on one zero, their energies agreed within 0.13 meV per atom in nine of ten, but about one magnetic run in fifty ended in another state."}, "notes": ["A learned potential took the relaxation's first steps, and DFT finished it. No distortion of lower symmetry was looked for, except any that an order of spins or orbitals brings, so the crystal may be unstable against one.", "The values with spin–orbit coupling rest on a further run, with no atom moved. All the others leave it out.", "The hull is built from a list of measured and predicted phases of these elements, in the same method. Most of those were relaxed by a learned potential and then loosely by DFT, which in a few left the potential's cell as it was.", "In our tests the cohesive energies of 22 transition metals missed by 0.4 eV per atom on average, and a compound carries its elements' errors in proportion.", "The states at the Fermi level are averaged over about 0.1 eV.", "A label such as Au1 counts that element's sites, in the structure's order.", "The formation energy is relative to fcc Ag, fcc Au and hcp Zn.", "Our list of phases has no other structure of this formula, so none was compared."], "structure": {"cell": {"a": 4.107, "c": 12.209}, "sites": [["Ag", "2g", 0, 0, 0.3315], ["Au", "1c", 0.5, 0.5, 0], ["Au", "2e", 0, 0.5, 0.5], ["Au", "2h", 0.5, 0.5, 0.3309], ["Au", "4i", 0, 0.5, 0.1611], ["Zn", "1a", 0, 0, 0]], "relaxed_in": "r²SCAN", "before_relaxation": {"source": "a calculated one from the Alexandria database", "space_group": "P4/mmm", "cell": {"a": 4.131, "c": 12.479}, "sites": [["Ag", "2g", 0, 0, 0.3322], ["Au", "1c", 0.5, 0.5, 0], ["Au", "2e", 0, 0.5, 0.5], ["Au", "2h", 0.5, 0.5, 0.3307], ["Au", "4i", 0, 0.5, 0.1617], ["Zn", "1a", 0, 0, 0]]}}, "values": {"formation_energy_eV_per_atom": -0.082, "energy_above_hull_meV_per_atom": 8, "cohesive_energy_eV_per_atom": 3.25, "band_gap_eV": 0.0, "states_at_fermi_level_per_eV_per_atom": 0.29, "unenhanced_sommerfeld_coefficient_mJ_per_K2_per_mol_of_atoms": 0.69, "density_g_per_cm3": 16.56, "volume_Å3_per_atom": 17.16, "magnetic_order": "none", "formation_energy_with_spin_orbit_eV_per_atom": -0.084, "band_gap_with_spin_orbit_eV": 0.0, "states_at_fermi_level_with_spin_orbit_per_eV_per_atom": 0.3, "dimensions_of_bonding": 3, "is_polar": false, "nearest_neighbours_Å": {"Au–Au": 2.84, "Au–Zn": 2.84, "Ag–Au": 2.9}, "neighbours": {"Ag": "12 Au (4 at 2.90, 4 at 2.91 and 4 at 2.92 Å) [cuboctahedron]", "Au1": "8 Au at 2.84 Å and 4 Zn at 2.90 Å [cuboctahedron]", "Au2": "8 Au (4 at 2.90 and 4 at 2.91 Å) and 4 Ag at 2.91 Å [cuboctahedron]", "Au3": "4 Ag at 2.90 Å and 8 Au (4 at 2.91 and 4 at 2.92 Å) [cuboctahedron]", "Au4": "8 Au (2 at 2.84, 4 at 2.90 and 2 at 2.92 Å), 2 Zn at 2.84 Å and 2 Ag at 2.92 Å [cuboctahedron]", "Zn": "12 Au (8 at 2.84 and 4 at 2.90 Å) [cuboctahedron]"}, "lowest_mixture_of_other_formulas": [{"formula": "AgAu3", "space_group": "Pm-3m", "share_of_atoms": 0.667, "formation_energy_eV_per_atom": -0.06, "structure_is_from": "the Materials Project"}, {"formula": "Au3Zn", "space_group": "Cmce", "share_of_atoms": 0.333, "formation_energy_eV_per_atom": -0.149, "structure_is_from": "the Materials Project"}], "energy_above_that_mixture_meV_per_atom": 8}, "notes_on_the_results": {"notes": ["The relaxed crystal is itself among the listed phases, one from Alexandria.", "No lower state came from starting with parallel spins."]}, "run_times": {"relaxation_and_ground_state": ["The learned potential PET-MAD, first guess at the structure, which DFT may not use (12 atoms): 11 s on 4 vCPUs (Intel Xeon).", "r²SCAN single point, 5 runs (12 atoms): from 11 s (50 k-points, spin-polarised) to 27 s (432 k-points) on 4 vCPUs (AMD EPYC), summing to 94 s.", "r²SCAN relaxation, 2 runs (12 atoms, 5 steps): 16 s (432 k-points) and 18 s (243 k-points) on 16 vCPUs (AMD EPYC).", "r²SCAN single point with band energies (12 atoms, 256 k-points, bands at 130 k-points): 12 s on 16 vCPUs (AMD EPYC).", "r²SCAN single point with density of states (12 atoms, 147 k-points, 1,176-point k-mesh for the density of states): 10 s on 16 vCPUs (AMD EPYC).", "r²SCAN+SOC single point with density of states (12 atoms, 147 k-points, 1,176-point k-mesh for the density of states): 40 s on 16 vCPUs (AMD EPYC).", "Together these used 33 vCPU-minutes."]}}